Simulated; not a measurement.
{"fragment": "Ru(Me-amd)(CO)", "formula": "RuC5H9N2O", "abbreviations": {"Me-amd": "N,N'-dimethylacetamidinate, C4H9N2"}, "face": "Ru(0001)", "about": "Part of a network of reactions for the thermal atomic layer deposition of Ru on itself. The slab was cut from the crystal at rev-vdW-DF2's lattice (a = 2.711, c = 4.276 Å), and is 6.4 Å thick, with its lowest 50% of atoms held. In rev-vdW-DF2's tests of this slab with Cl, CO and an adatom, a finer k-mesh than the energies' moved an energy of adsorption by up to 0.01 eV (0.5%), a wider cell (where the site was the same) by 0.01 eV (0.6%), and more held layers by 0.07 eV (3.3%), where the percentages are of those energies' mean size.", "method": "Plane-wave PAW DFT. rev-vdW-DF2 made the structures and vibrations, from starts that learned potentials proposed, and r²SCAN+rVV10, optB88-vdW and RPBE are single points on those structures. optB88-vdW is close kin to rev-vdW-DF2, so their agreement shows little, and RPBE has no dispersion, so it binds large fragments too weakly. A star marks what is adsorbed. Each fragment is alone in its cell on a clean face, where a film that grows is crowded and rough. Energies are electronic, with no zero-point energy unless they say so. The slab is Ru64, with its lowest 32 atoms held, in a cell of 1.02 nm² by 25 Å, with a dipole correction. Its k-mesh is 2×2 shifted for structures and 3×3 shifted for energies, which are extrapolated from a Gaussian smearing of 0.2 eV. Each energy had a search for lower electronic states. rev-vdW-DF2's also tested for a magnet, and the other methods have spin only where it found one. Free molecules and solids were relaxed in rev-vdW-DF2 too, in cells and meshes of their own, and each method has one cutoff for them and the slab. Atoms count as bonded within 1.22 times the sum of their covalent radii plus 0.1 Å, and hollows of different stacking aren't told apart. Wavenumbers are with the slab held still, so by the reduced mass the stretch of a bond to one of its atoms is too low, by up to about half where that atom is much the lighter.", "search": "The learned potential PET-MAD relaxed 112 starts, which were made by docking it at random sites. It then tried 96 changes to the lowest. Another learned potential relaxed 144 more starts. DFT relaxed 5 of the proposed structures.", "known_errors": ["Against 9 binding energies of H, O and small molecules on Ru, Rh and Ir, derived from measurements, the mean absolute error was 0.33 eV (29% of the mean size) in rev-vdW-DF2, 0.49 (43%) in r²SCAN+rVV10, 0.33 (29%) in optB88-vdW and 0.29 (25%) in RPBE. In rev-vdW-DF2, all of them were too strong. RPBE's error is mostly that of NH₃ and two alkanes, which it binds too weakly or not at all. In rev-vdW-DF2, 7 differences between them of over 0.2 eV (0.61 on average) were 25% off, and 100% had the right sign. So rev-vdW-DF2 missed our pass mark (0.2 eV and 25%, with differences under 50% off and 85% right in sign). Trends between faces are barely tested. No measured case had a halogen, a precursor or a large ligand, or was on Mo or a compound.", "In all 26 whole reactions that were checked against tabulated enthalpies (of metal halides, carbonyls and RuO₄), all four methods put the way from the gaseous precursor to the film too far uphill, by a mean 1.6 to 1.9 eV a molecule (47% to 57% of the mean size). Their spread doesn't show this error, and how it's shared among the steps is unknown.", "A random 75 early fragments were searched again, about three times as hard and from another seed. In rev-vdW-DF2 that found a state over 0.1 eV lower (3% of a mean formation energy) in 6 of them, by at most 0.8 eV. The larger ones among them had had about 50 to 65 starts on PET-MAD, where later ones have 112."], "formation_energy_eV": {"reaction": "Ru(solid) + 5 CH4(g) + 2 NH3(g) + H2O(g) → Ru(Me-amd)(CO)* + 9.5 H2(g)", "rev-vdW-DF2": 4.54, "r²SCAN+rVV10": 5.08, "optB88-vdW": 4.29, "RPBE": 7.18, "range": "2.89 eV, 55% of their mean size (0.79 eV without RPBE)", "signs": "agree"}, "in_rev-vdW-DF2": {"bonded": "Ru to 3 Ru; N to 1 Ru (×2); C to 1 Ru", "bonds_to_the_slab_Å": {"Ru1–Ru(s)": [2.35, 2.43, 2.71], "N6–Ru(s)": [2.12], "N12–Ru(s)": [2.21], "C17–Ru(s)": [2.04]}, "own_bonds_Å": {"C2–N6": 1.47, "N6–C7": 1.31, "C7–C8": 1.51, "Ru1–N12": 2.23, "C7–N12": 1.4, "N12–C13": 1.49, "Ru1–C17": 2.01, "C17–O18": 1.19}, "bader_charge_e": -0.53, "bader_charges_e": {"Ru1": 0.29, "C2": 0.31, "N6": -1.1, "C7": 0.95, "C8": 0.02, "N12": -1.03, "C13": 0.29, "C17": 0.66, "O18": -1.11}, "work_function_eV": {"clean": 5.3, "with_it": 4.02}, "d_band_centre_of_the_bonded_atoms_when_clean_eV": -1.46, "largest_move_of_a_slab_atom_Å": 0.14, "wavenumbers_cm-1": "49 49 77 91 100 124 130 157 170 185 206 232 240 255 291 356 372 388 417 424 448 505 540 602 787 932 993 1002 1065 1078 1082 1090 1114 1253 1351 1363 1384 1400 1404 1416 1425 1446 1452 1514 1726 2874 2897 2942 2957 2966 2967 2991 3006 3097", "poses_and_their_eV_above_it_on_the_structures_mesh": [["Ru to 3 Ru; N to 1 Ru (×2); C to 1 Ru", 0.0], ["Ru to 4 Ru; N to 1 Ru (×2); C to 1 Ru", 0.06], ["Ru to 3 Ru; H to 1 Ru; N to 1 Ru; C to 1 Ru", 0.32]], "structure_Å": "Ru1 0.00 0.00 1.86; C2 -0.62 4.58 2.93; H3 -0.05 4.31 3.83; H4 0.05 5.16 2.28; H5 -1.47 5.23 3.19; N6 -1.07 3.39 2.19; C7 -1.57 2.37 2.86; C8 -1.90 2.49 4.33; H9 -1.61 3.45 4.75; H10 -1.42 1.69 4.92; H11 -2.99 2.38 4.47; N12 -1.86 1.16 2.23; C13 -2.78 0.28 2.99; H14 -3.77 0.75 3.11; H15 -2.38 0.00 3.98; H16 -2.92 -0.65 2.41; C17 1.66 -1.09 2.17; O18 2.20 -1.48 3.16; Ru(s) -1.06 -1.19 0.03; Ru(s) 1.77 -1.12 0.13; Ru(s) 0.45 1.35 -0.02; Ru(s) -0.96 3.56 0.08; Ru(s) -2.31 1.24 0.07"}, "run_times": ["a search for a fragment's poses with the learned potential PET-MAD (82 atoms): 706 s on 16 vCPUs (AMD EPYC).", "relaxations with a learned potential, and not DFT (82 atoms): 29 s on one shared H100.", "rev-vdW-DF2 relaxation of a slab, 6 runs (64 to 82 atoms): 29 to 495 s each on 16 vCPUs (AMD EPYC).", "rev-vdW-DF2 single point on a slab, with a search for lower electronic states, 3 runs (64 to 82 atoms): 18 to 368 s each on 16 vCPUs (AMD EPYC).", "r²SCAN+rVV10 single point on a slab, with a search for lower electronic states, 2 runs (64 to 82 atoms): 115 to 191 s each on 16 vCPUs (AMD EPYC).", "optB88-vdW single point on a slab, with a search for lower electronic states, 2 runs (64 to 82 atoms): 35 to 76 s each on 16 vCPUs (AMD EPYC).", "RPBE single point on a slab, with a search for lower electronic states, 2 runs (64 to 82 atoms): 31 to 49 s each on 16 vCPUs (AMD EPYC).", "rev-vdW-DF2 force constants of an adsorbate by finite differences in the DFT code, 3 runs (82 atoms): 707 to 1,213 s each on 16 vCPUs (AMD EPYC)."]}